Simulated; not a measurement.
{"formula": "MnRhPdPt", "space_group": "Pmmm", "property": "Bader charges", "method": {"name": "r²SCAN, with Bader's analysis of the density", "program": "our DFT code", "known_error": "In our tests on over 100 crystals, our DFT code's and VASP's mean charges of an element differed by 0.01 e in the median, and by about 0.3 e at most, in perchlorates, where our DFT code's match a calculation with all the electrons."}, "notes": ["A Bader charge is not an oxidation state: in a salt it's usually smaller, and in an alloy it also counts how the atoms share the space.", "Our own script averages the atoms' charges, and gives any maximum of the density on a bond between two like atoms of a non-metal or metalloid to those atoms.", "Electrons between the atoms, as in an electride, count as an atom's unless the density has a maximum there.", "The values leave out spin–orbit coupling.", "The remaining notes are on the crystal's structure and ground state.", "r²SCAN can give a metal moments that are too large, or that the real one lacks, and can choose the wrong order."], "structure": {"cell": {"a": 3.865, "b": 3.834, "c": 3.909}, "sites": [["Mn", "1a", 0, 0, 0], ["Rh", "1f", 0.5, 0.5, 0], ["Pd", "1d", 0.5, 0, 0.5], ["Pt", "1g", 0, 0.5, 0.5]], "relaxed_in": "r²SCAN", "starting_structure": "a calculated one from the Open Quantum Materials Database"}, "values": {"mean_charges_e": {"Mn": 1.02, "Rh": -0.19, "Pd": -0.21, "Pt": -0.62}, "mean_basin_volumes_Å3": {"Mn": 10.0, "Rh": 15.3, "Pd": 14.9, "Pt": 17.7}}, "ground_state": {"method": "r²SCAN", "program": "our DFT code", "energy_above_hull_meV_per_atom": 56, "magnetic_order": "antiferromagnetic"}, "run_times": {"this_property": ["Our DFT code, r²SCAN single point with Bader charges (8 atoms, 800 k-points, spin-polarised): 21 s on 16 vCPUs (AMD EPYC)."]}}